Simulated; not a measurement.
{"formula": "Ba2Mn(PO4)2", "space_group": "P2_1/c", "property": "refractive index and optical absorption", "method": {"name": "r²SCAN+U by independent particles, moved to HSE06's gap, without excitons, local fields, phonons or spin–orbit coupling", "program": "dft", "known_error": "We have no test on magnets, and in our tests on 54 other crystals with direct gaps over 1.2 eV, it missed the refractive index measured below the gap by 3% on average."}, "notes": ["In a magnet one shift for all transitions is crude, and those within an ion's own shell, which colour many such crystals, are missing.", "The onsets share the error of HSE06's gap. We have no test on such salts of divalent manganese, and in our tests on ten ionic halides without moments, to which it gave 4 to 6 eV, HSE06 was 1.1 to 2.6 eV narrower than the measured band gap.", "The remaining notes are on the crystal's structure and ground state.", "In our tests on oxides of divalent Mn or Ni, the gap in r²SCAN with a U was mostly too narrow, by up to 1.8 eV.", "r²SCAN+U can choose the wrong magnetic order, or give one to a crystal that really has none."], "values": {"refractive_index_at_long_wavelengths": 1.68, "electronic_permittivity": 2.83, "refractive_index_at_589_nm": 1.7, "refractive_index_at_589_nm_by_polarisation": {"along b": 1.69, "nearly perpendicular to the bc plane": 1.7, "at 7° from c": 1.7}, "birefringence_at_long_wavelengths": 0.01, "birefringence_at_589_nm": 0.011, "abbe_number": 63, "onset_of_direct_absorption_at_1_per_μm_eV": 5.98, "onset_above_band_gap_eV": 0.68, "onset_of_direct_absorption_at_10_per_μm_eV": 7.38, "direct_absorption_at_589_nm_per_μm": 0, "efficiency_of_an_ideal_solar_cell_0.5_μm_thick_by_direct_absorption_percent": 0.0}, "structure": {"cell": {"a": 5.32, "b": 9.019, "c": 17.102, "beta": 107.84}, "sites": [["Ba", "4e", 0.0336, 0.1571, 0.2705], ["Ba", "4e", 0.1841, 0.7027, 0.9793], ["Mn", "4e", 0.4036, 0.017, 0.1364], ["P", "4e", 0.1828, 0.0951, 0.9219], ["P", "4e", 0.426, 0.1051, 0.6627], ["O", "4e", 0.1011, 0.6505, 0.6228], ["O", "4e", 0.216, 0.5604, 0.3878], ["O", "4e", 0.2281, 0.0964, 0.0142], ["O", "4e", 0.2611, 0.0339, 0.5811], ["O", "4e", 0.2797, 0.6145, 0.833], ["O", "4e", 0.313, 0.2384, 0.1692], ["O", "4e", 0.3819, 0.197, 0.8987], ["O", "4e", 0.4009, 0.0102, 0.7356]], "relaxed_in": "r²SCAN+U (U = 1.7 eV on Mn)", "starting_structure": "a measured one from the Crystallography Open Database"}, "ground_state": {"method": "r²SCAN+U", "program": "dft", "energy_above_hull_meV_per_atom": 0, "magnetic_order": "antiferromagnetic"}, "notes_on_the_results": {"notes": ["Every transition is moved up by 0.99 eV, which makes the least direct gap 5.30 eV, as in HSE06. That is also its band gap, to within 0.02 eV.", "The transition across r²SCAN+U's least direct gap is forbidden or nearly so: its Kane energy 2|p|²/m is under 0.01 eV. The first transition at that point whose mean Kane energy is 1 eV or more lies 2.21 eV higher.", "Direct absorption that is under 1 per μm, but can still matter in a thick piece, begins at the least direct gap of 5.30 eV.", "Some polarisation reaches 1 per μm at 5.93 eV, and at 6.08 eV all of them do, a spread of 0.15 eV. The first polarisation lies nearly perpendicular to the ab plane and the last along b, 90° apart.", "Up to 12 eV, the mean ε₂, smoothed, has a peak of 3.1 at 10.6 eV."]}, "run_times": {"this_property": ["HSE06 single point with band energies (104 atoms, 4 k-points, bands at 1 k-point, spin-polarised): 2.7 min on 32 vCPUs (AMD EPYC).", "r²SCAN+U single point with independent-particle optics (104 atoms, 24 k-points, 444 empty bands, spin-polarised): 2.4 h on 32 vCPUs (Intel Xeon).", "r²SCAN+U single point with independent-particle optics (104 atoms, 24 k-points, 1 k-point for the optics, 302 empty bands, spin-polarised): 7.6 min on 16 vCPUs (AMD EPYC).", "Together these used 79 vCPU-hours."]}}